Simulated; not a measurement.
{"formula": "Ag3F5", "space_group": "C2/m", "property": "barrier to an atom's migration", "of": {"atom": "F", "mechanism": "vacancy", "path": "the easiest"}, "method": {"name": "a search for hops in the learned potential PET-OMat, which gave no path to be calculated in r²SCAN", "program": "UPET 0.3.1 and ASE 3.30", "known_error": "Nonmetals' vacancies in metals weren't tested against measurements, but plain r²SCAN missed 15 measured barriers of other vacancies by 0.12 eV on average; none of those tests was on a magnet."}, "notes": ["Within one search, any second potential only recalculates the energies, with no atom moved, and its figures aren't given here.", "The remaining notes are on the crystal's structure and ground state.", "Without a U, r²SCAN can turn an insulating oxide or halide with moments into a metal.", "r²SCAN can give a metal moments that are too large, or that the real one lacks, and can choose the wrong order."], "caution": "Some of these results are doubtful; see the notes after them.", "structure": {"cell": {"a": 6.944, "b": 10.991, "c": 6.699, "beta": 111.17}, "sites": [["Ag", "2a", 0, 0, 0], ["Ag", "2d", 0, 0.5, 0.5], ["Ag", "4g", 0, 0.3266, 0], ["Ag", "4h", 0, 0.1618, 0.5], ["F", "4i", 0.1456, 0, 0.4042], ["F", "8j", 0.0766, 0.322, 0.3353], ["F", "8j", 0.1812, 0.134, 0.939]], "relaxed_in": "r²SCAN", "starting_structure": "a calculated one from the Alexandria database"}, "values": {"barrier_eV": null}, "ground_state": {"method": "r²SCAN", "program": "dft", "energy_above_hull_meV_per_atom": 17, "magnetic_order": "ferrimagnetic", "kind_of_order_is_decided_in_this_method": false}, "notes_on_the_results": {"notes": ["No barrier is given, since the perfect crystal is unstable in the learned potential PET-OMat: relaxed from small random shifts, its atoms end up to 0.7 Å from their sites, and its energy falls by 1 meV per atom, which is too far for the search to follow hops between those sites. That rests on structures that the potential relaxed and DFT didn't.", "The remaining notes are on the crystal's structure and ground state.", "The magnetic order is undecided, since the lowest states are too close to rank with confidence."]}, "run_times": {"this_property": ["The learned potential PET-OMat, relaxations and nudged elastic bands for a vacancy's hops, unfinished (79 atoms): 25 s on 16 vCPUs (Intel Xeon)."]}}